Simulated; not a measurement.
{"formula": "TiNbSn4", "space_group": "I4/mcm", "property": "Bader charges", "method": {"name": "r²SCAN, with Bader's analysis of the density", "program": "our DFT code", "known_error": "In our tests on over 100 crystals, our DFT code's and VASP's mean charges of an element differed by 0.01 e in the median, and by about 0.3 e at most, in perchlorates, where our DFT code's match a calculation with all the electrons."}, "notes": ["A Bader charge is not an oxidation state: in a salt it's usually smaller, and in an alloy it also counts how the atoms share the space.", "Our own script averages the atoms' charges, and gives any maximum of the density on a bond between two like atoms of a non-metal or metalloid to those atoms.", "Electrons between the atoms, as in an electride, count as an atom's unless the density has a maximum there.", "The values leave out spin–orbit coupling.", "The remaining notes are on the crystal's structure and ground state.", "r²SCAN puts grey tin, the reference for Sn, about 0.1 eV per atom too far below white tin, the metal (against the real difference in Mehl et al., arXiv:2010.07168). So a metal's formation energy can be about 0.1 eV too high for each Sn atom, as our fit to measured intermetallics also finds, with a wide scatter. That changes its energy above the hull only where elemental Sn is a competing phase."], "values": {"mean_charges_e": {"Ti": 1.14, "Nb": 0.46, "Sn": -0.4}, "mean_basin_volumes_Å3": {"Ti": 12.6, "Nb": 17.5, "Sn": 26.4}}, "structure": {"cell": {"a": 6.923, "c": 11.332}, "sites": [["Ti", "4c", 0, 0, 0], ["Nb", "4a", 0, 0, 0.25], ["Sn", "16l", 0.1579, 0.6579, 0.1321]], "relaxed_in": "r²SCAN", "starting_structure": "a calculated one from the Alexandria database"}, "ground_state": {"method": "r²SCAN", "program": "our DFT code", "energy_above_hull_meV_per_atom": 48, "magnetic_order": "none"}, "run_times": {"this_property": ["Our DFT code, r²SCAN single point with Bader charges (12 atoms, 7×7×7 k-mesh): 35 s on 4 vCPUs (AMD EPYC)."]}}